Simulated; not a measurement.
{"formula": "NiIr3B3", "space_group": "R-3", "property": "orbital make-up of the electronic states", "method": {"name": "r²SCAN, with Löwdin's projections of the states", "program": "our DFT code", "known_error": "In our tests on 61 crystals, our DFT code and VASP agreed within 0.05 eV on a centre and 1 point on a share nine times in ten, but another choice of orbitals often changes a share by 10 to 60% of itself, and typically moves a centre by 0.1 eV, or by 0.3 for an early metal's d and 0.7 for a metal's p."}, "notes": ["Our DFT code projects the states on free atoms' orbitals, made orthogonal by Löwdin's method, and our own script averages over energy, so counts and shares are approximate.", "A shell's centre is the mean energy of the middle 80% of its filled states, over all its element's atoms, and its marks are the means around their 10% and 90% points. Its count includes its share of the bonds, so a formally empty shell has one too.", "Energies are from the Fermi level, and states are counted down to −12 eV, or −17 for B 2p. A shell may have gaps between its marks, so its centre is a mean and needn't be a level. Weight in a distant band can pull a mark far out, and the centre too.", "Densities of states are of both spins, and are converged to about 5%, except beside narrow peaks and in dips. Those at the Fermi level are averaged over about 0.1 eV, so beside a steep edge they take in its tail.", "The rest of the states lies in shells that aren't named, such as most elements' outer s, or in no orbital, as between the atoms. Most metals' empty p shells aren't projected on, so their neighbours' counts and shares take in part of that weight.", "These states are calculated without spin–orbit coupling, which would split Ir 5d."], "values": {"filled_shells": {"Ni 3d": {"electrons_per_atom": 8.7, "centre_eV": -2.82, "lower_mark_eV": -5.5, "upper_mark_eV": -1.4}, "Ir 5d": {"electrons_per_atom": 7.8, "centre_eV": -4.06, "lower_mark_eV": -7.6, "upper_mark_eV": -1.3}, "B 2p": {"electrons_per_atom": 2.5, "centre_eV": -5.54, "lower_mark_eV": -8.6, "upper_mark_eV": -2.2}}, "states_at_the_fermi_level_per_eV_per_atom": 0.38, "mean_states_per_eV_per_atom_in_ranges_from_the_fermi_level": {"−1.5 to 0 eV": 0.44, "−0.3 to 0 eV": 0.26, "0 to 0.3 eV": 0.47, "0 to 1.5 eV": 0.34}, "shares_at_the_fermi_level_percent": {"Ir 5d": 65, "Ni 3d": 18, "B 2p": 10, "the rest": 7}, "states_at_the_fermi_level_per_eV_per_atom_of_its_element": {"Ni 3d": 0.48, "Ir 5d": 0.58, "B 2p": 0.088}}, "structure": {"cell": {"a": 6.245, "c": 13.623}, "sites": [["Ni", "6c", 0, 0, 0.1702], ["Ir", "18f", 0.009, 0.3059, 0.6004], ["B", "18f", 0.008, 0.3716, 0.4299]], "relaxed_in": "r²SCAN", "starting_structure": "a calculated one from the Alexandria database"}, "ground_state": {"method": "r²SCAN", "program": "our DFT code", "energy_above_hull_meV_per_atom": 50, "magnetic_order": "none"}, "notes_on_the_results": {"notes": ["Within 1.5 eV of the Fermi level the density of states, per eV and atom and averaged over about 0.1 eV, is highest (1.16) at the lower end of that range. Within 1.5 eV of the Fermi level it is lowest (0.20) at +0.65 eV."]}, "run_times": {"this_property": ["Our DFT code, r²SCAN single point with density of states (14 atoms, 7×7×7 k-mesh, 13×13×13 k-mesh for the density of states): 27 s on 16 vCPUs (AMD EPYC)."]}}